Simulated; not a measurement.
{"material": "amorphous Ge₄₅Sb₂₅Se₃₀", "family": "selector and phase-change alloys", "design": {"base": "Ge", "second": "Se", "second_percent": 30, "third": "Sb", "third_percent": 25, "fourth": null, "fourth_percent": 0}, "nominal_atomic_percent": {"Ge": 45.0, "Sb": 25.0, "Se": 30.0}, "method": "One cell of this glass, which learned potentials quenched from the melt and DFT then relaxed. One cell's values scatter about the glass's. The melts were cooled under a load, which was chosen to bring six trial glasses near their measured densities. So fast a quench leaves more disorder than a real glass has, and the composition may really crystallise or unmix. VASP then calculated the cells in r²SCAN+rVV10 at one k-point, without spin. A cell counts as relaxed if no force is over 0.15 eV/Å. A learned potential proposes how the ions follow a strain or a field, and directions in which it slides are pinned. That can leave one cell's modulus a fifth too high. The moduli are Voigt's averages, an upper bound. Neighbours are counted within 0.4 Å of the sum of their covalent radii but not across four-membered rings, and their means are over the atoms. The mean bond length averages each kind of bond's median. The formation energy is from the elements' crystals and molecules, whose runs had their own cutoff and k-meshes, with no correction. The electrons' responses are plain r²SCAN's. The spectrum is of independent electrons on a finer mesh, with the empty bands raised by HSE06's shift. Tauc's line is fitted where α is 100,000 to 400,000 per cm. The index is at 1550 nm, from that spectrum alone. The index leaves out the defects' absorption, below the Tauc gap or under 0.25 eV in r²SCAN. A nearly gapless cell's index can be a fifth from the others'.", "check_against_measurements": {"summary": "Against measurements on chalcogenide films and glasses, this method's mean error, and its root-mean-square error in a change, were: density 3% low and 4% (32 cases, and 1 with no value); Young's modulus 14% low and 20% (32 cases); index 7% high and 11% (18 cases); dielectric constant κ 4% high and 24% (8 cases, and 2 with no value); Tauc gap 22% low and 29% (27 cases). Over amorphous materials of all sorts, they were 1% high and 2% for 50 bond lengths, and 1% high and 13% for 53 coordination numbers. Between like materials the Tauc gap did no better than predicting no change. There were too few cases to judge dielectric constant κ. No formation energy or thermal conductivity was compared.", "properties": {"density": {"bar": "met", "least_change_taken_as_resolved": "10%"}, "Young's modulus": {"bar": "missed, with an error in a change of 20%, against a bar of 13% and 44% for predicting no change", "least_change_taken_as_resolved": "22%"}, "refractive index": {"bar": "missed, with an error in a change of 11%, against a bar of 3.5% and 22% for predicting no change", "least_change_taken_as_resolved": "13%"}, "mean bond length": {"bar": "missed, with an error in a change of 2.7% among films, against a bar of 2% and 22% for predicting no change", "least_change_taken_as_resolved": "4%"}, "mean coordination number": {"bar": "missed, with an error in a change of 13% (15% among films), against a bar of 10% and 69% for predicting no change", "least_change_taken_as_resolved": "17%"}}, "failed": {"Tauc gap, between like materials": "an error in a change of 29%, against a bar of 9% and 24% for predicting no change"}}, "atoms_in_the_cell": {"Ge": 46, "Sb": 26, "Se": 31}, "density_g_per_cm3": 5.266, "youngs_modulus_gpa": 36.749, "mean_coordination": 3.184, "mean_bond_length_angstrom": 2.577, "formation_energy_ev_per_atom": -0.001, "bulk_modulus_gpa": 27.405, "shear_modulus_gpa": 14.394, "failures": [], "structure_from_the_learned_potential": {"cubic_cell_side_angstrom": 14.138, "positions_angstrom": {"Ge": [[13.845, 0.79, 6.222], [2.896, 3.231, 11.798], [13.754, 11.091, 8.857], [7.181, 12.392, 13.524], [7.22, 11.591, 7.551], [3.17, 3.147, 4.716], [11.101, 12.537, 6.427], [1.264, 8.571, 6.224], [10.254, 0.601, 5.787], [6.741, 1.863, 1.405], [0.573, 13.805, 1.656], [3.478, 1.039, 7.63], [10.437, 1.951, 7.868], [12.122, 5.436, 9.058], [5.931, 13.658, 1.086], [10.328, 10.638, 2.459], [8.438, 5.038, 8.085], [8.152, 14.051, 4.487], [7.176, 8.729, 1.357], [13.659, 6.522, 2.809], [10.47, 11.682, 10.452], [11.202, 13.182, 12.286], [11.161, 1.225, 11.226], [11.581, 3.184, 12.608], [5.356, 10.2, 6.376], [5.131, 4.629, 5.278], [4.057, 9.841, 12.834], [10.402, 6.919, 12.445], [4.495, 13.888, 5.773], [13.407, 12.243, 12.965], [12.446, 13.744, 2.874], [3.812, 7.704, 11.528], [2.971, 13.583, 12.936], [6.49, 12.549, 3.241], [11.447, 7.806, 8.653], [9.617, 12.517, 13.979], [7.974, 11.471, 10.11], [11.911, 12.691, 8.718], [6.085, 8.146, 5.192], [14.006, 3.807, 12.515], [1.591, 11.93, 7.643], [10.792, 4.922, 11.071], [8.606, 4.079, 10.337], [12.37, 6.597, 13.928], [6.501, 10.011, 13.388], [6.193, 5.334, 3.152]], "Sb": [[8.786, 5.356, 3.824], [6.963, 3.256, 6.638], [8.76, 7.878, 5.248], [6.535, 4.67, 11.899], [0.698, 5.155, 8.76], [1.918, 7.259, 0.279], [12.924, 9.366, 7.018], [8.772, 7.695, 8.127], [11.452, 9.165, 11.009], [1.047, 12.831, 5.09], [5.5, 2.277, 8.963], [10.025, 3.384, 0.684], [0.908, 5.981, 5.989], [12.668, 11.543, 4.48], [3.105, 9.681, 7.898], [12.724, 1.108, 8.974], [9.473, 7.431, 1.95], [5.843, 6.761, 10.066], [8.789, 1.463, 9.913], [1.535, 7.709, 9.97], [2.143, 6.413, 3.125], [3.929, 4.598, 9.606], [8.542, 5.741, 13.928], [5.101, 7.742, 2.699], [0.095, 10.164, 11.368], [4.229, 11.604, 4.414]], "Se": [[10.676, 4.336, 7.24], [4.606, 6.632, 6.446], [7.958, 2.084, 3.45], [5.441, 3.881, 1.368], [3.613, 13.098, 1.038], [0.855, 2.592, 10.677], [13.692, 11.589, 1.119], [9.222, 11.002, 6.321], [12.637, 6.44, 4.964], [1.618, 9.16, 3.971], [1.758, 2.447, 6.62], [6.812, 13.968, 6.778], [12.74, 4.781, 1.36], [4.277, 1.264, 12.1], [10.262, 10.218, 0.012], [4.22, 6.422, 13.509], [12.035, 1.57, 4.437], [1.668, 3.627, 3.015], [8.244, 1.836, 13.673], [3.186, 11.671, 11.496], [2.245, 13.772, 9.062], [4.278, 1.179, 3.9], [0.628, 0.161, 13.134], [7.513, 9.358, 11.283], [2.757, 9.697, 0.675], [6.803, 13.189, 11.316], [10.073, 13.279, 2.158], [13.897, 6.227, 11.928], [1.806, 3.698, 13.917], [13.112, 8.328, 1.284], [7.795, 10.518, 2.931]]}}, "structure_relaxed_by_dft": {"cubic_cell_side_angstrom": 14.135, "positions_angstrom": {"Ge": [[13.753, 1.545, 6.136], [2.903, 3.19, 11.895], [13.813, 11.141, 8.638], [7.107, 12.382, 13.427], [7.371, 11.433, 7.426], [3.205, 3.117, 4.812], [11.088, 12.837, 6.319], [1.296, 8.713, 6.184], [10.089, 0.925, 5.711], [6.692, 1.666, 1.377], [0.396, 13.979, 1.311], [3.667, 0.98, 7.786], [10.61, 1.981, 7.912], [12.132, 5.5, 9.152], [5.735, 13.52, 1.028], [10.333, 10.666, 2.467], [8.486, 5.024, 8.164], [8.274, 13.658, 4.304], [7.096, 8.69, 1.283], [13.486, 6.532, 2.91], [10.503, 11.676, 10.285], [11.215, 13.075, 12.226], [11.278, 1.151, 11.233], [11.629, 3.081, 12.702], [5.389, 10.182, 6.297], [5.138, 4.574, 5.32], [4.144, 9.823, 12.85], [10.207, 7.038, 12.52], [4.609, 13.812, 5.882], [13.448, 12.047, 12.797], [12.329, 14.062, 2.738], [3.722, 7.642, 11.661], [2.872, 13.565, 12.823], [6.311, 12.434, 3.16], [11.485, 7.849, 8.535], [9.544, 12.47, 13.892], [8.013, 11.396, 9.99], [11.96, 12.737, 8.605], [6.004, 8.111, 5.113], [14.028, 3.754, 12.89], [1.607, 12.194, 7.477], [10.89, 5.001, 11.262], [8.71, 4.111, 10.437], [12.207, 6.655, 14.026], [6.565, 9.983, 13.283], [6.123, 5.185, 3.137]], "Sb": [[8.71, 5.243, 3.834], [7.033, 3.238, 6.673], [8.683, 7.783, 5.216], [6.617, 4.504, 12.117], [0.71, 5.169, 8.852], [1.774, 7.707, 0.29], [12.869, 9.452, 6.791], [8.783, 7.693, 8.078], [11.47, 9.203, 10.852], [0.924, 13.518, 5.139], [5.675, 2.3, 9.074], [10.097, 2.914, 0.795], [1.05, 6.081, 6.031], [12.785, 11.917, 4.456], [3.135, 9.919, 7.821], [12.855, 1.082, 9.012], [9.305, 7.212, 1.86], [5.848, 6.653, 10.316], [8.923, 1.51, 9.933], [1.742, 7.711, 9.718], [1.993, 6.528, 3.078], [3.949, 4.563, 9.67], [8.754, 5.333, 13.963], [5.036, 7.608, 2.622], [0.117, 9.965, 11.053], [4.124, 11.58, 4.449]], "Se": [[10.774, 4.368, 7.345], [4.591, 6.612, 6.446], [7.942, 1.81, 3.381], [5.373, 3.69, 1.368], [3.339, 13.466, 1.008], [0.759, 2.872, 10.802], [13.757, 11.66, 1.02], [9.526, 10.928, 6.348], [12.688, 6.392, 5.167], [1.498, 9.18, 3.851], [2.062, 2.564, 6.876], [6.963, 13.792, 6.783], [12.468, 4.818, 1.491], [4.245, 1.172, 11.89], [10.151, 10.164, 0.055], [3.89, 6.316, 13.645], [11.862, 1.853, 4.266], [1.537, 3.551, 3.283], [8.202, 1.607, 13.606], [3.203, 11.581, 11.496], [2.286, 13.795, 9.171], [4.357, 1.161, 4.03], [0.517, 0.094, 12.76], [7.635, 9.294, 11.221], [3.194, 9.876, 0.885], [6.752, 13.075, 11.16], [9.982, 13.209, 2.078], [14.042, 6.146, 12.458], [1.909, 3.306, 14.127], [12.897, 8.392, 1.461], [7.677, 10.417, 2.926]]}}, "run_times": ["melt and quench on a learned NEP in LAMMPS, and an anneal on PET-MAD-S 1.6, 6 runs (97 to 103 atoms): 904 to 1,262 s each on 4 vCPUs (AMD EPYC, Intel Xeon).", "r²SCAN+rVV10 relaxation in VASP, 6 runs (97 to 103 atoms): 595 to 1,357 s each on 16 vCPUs (AMD EPYC, Intel Xeon).", "a step, with no result, 4 runs: 89 to 140 s each on 16 vCPUs (AMD EPYC).", "r²SCAN+rVV10 elastic constants in VASP, 6 runs (97 to 103 atoms): 767 to 1,281 s each on 16 vCPUs (AMD EPYC, Intel Xeon).", "HSE06 levels in VASP, 4 runs (97 to 103 atoms): 139 to 380 s each on 16 vCPUs (AMD EPYC, Intel Xeon).", "r²SCAN optical spectrum in VASP, 4 runs (97 to 103 atoms): 475 to 732 s each on 16 vCPUs (AMD EPYC, Intel Xeon)."]}